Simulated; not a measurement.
{"formula": "YRh4Ge6", "space_group": "I-42m", "property": "phonon-limited electrical resistivity", "method": {"name": "Harmonic phonons and their coupling to the electrons by linear response in r²SCAN, without spin–orbit coupling, and then the Boltzmann equation, whose result our own script scales to the converged plasma energy", "program": "dft", "known_error": "In our tests it gave 0.35 to 1.6 times the measured resistivities of 37 compounds, and typically 0.85 times."}, "notes": ["The mesh of phonons stands for a supercell 13 Å wide. The electrons' smearing of 0.4 eV, with which the phonons were calculated, can hide a weak charge-density wave. For the sums over the Fermi surface, the phonons and their coupling were interpolated onto a much denser mesh.", "The resistivity that is given without an axis is the inverse of the conductivity's mean over directions, the mean free path is a mean too, and the plasma energy a root mean square.", "In our tests on 20 superconductors, λ in r²SCAN was typically 1.5 times the value inferred from experiment."], "caution": "Some of these results are doubtful; see the notes after them.", "structure": {"cell": {"a": 6.549, "c": 8.954}, "sites": [["Y", "2a", 0, 0, 0], ["Rh", "8i", 0.1828, 0.1828, 0.412], ["Ge", "4c", 0, 0.5, 0], ["Ge", "8i", 0.1709, 0.1709, 0.6946]], "relaxed_in": "r²SCAN", "starting_structure": "a calculated one from the Alexandria database"}, "values": {"resistivity_300K_microohm_cm": 65, "resistivity_by_axis_300K_microohm_cm": {"a": 46, "c": 370}, "resistivity_rise_300K_percent_per_K": 0.35, "resistivity_77K_microohm_cm": 12, "resistivity_of_8nm_wire_along_best_of_three_axes_300K_microohm_cm": 57, "current_weighted_mean_free_path_300K_nm": 4.7, "drude_lifetime_300K_fs": 8.6, "electronic_thermal_conductivity_by_wiedemann_franz_300K_W_per_m_K": 11, "plasma_energy_eV": 3.0, "plasma_energy_by_axis_eV": {"a": 3.5, "c": 1.4}, "root_mean_square_fermi_speed_1e6_m_per_s": 0.44, "states_of_both_spins_at_fermi_level_per_eV_per_atom": 0.3, "electron_phonon_coupling_lambda": 0.55, "transport_electron_phonon_coupling": 0.51, "phonon_energy_below_which_half_of_the_transport_coupling_lies_meV": 13, "phonon_energy_below_which_half_of_the_resistivity_at_77K_lies_meV": 9.7}, "ground_state": {"method": "r²SCAN", "program": "dft", "energy_above_hull_meV_per_atom": 33, "magnetic_order": "none"}, "notes_on_the_results": {"notes": ["In μΩ cm, the resistivity is 1207 times the transport coupling, λ_tr, over the square of the plasma energy in eV, times 0.97 for how fully 300 K excites the phonons, and times 0.96 for the rest: the current favours the states that scatter least, and the bands change within kT of the Fermi level. The rise with temperature and the value at 77 K are by Ziman's formula, which at 77 K lay 10 to 80% above the full Boltzmann equation in our tests.", "The wire is a square one along a, the best of three directions at right angles, whose walls scatter every electron diffusely. Wires in other directions may differ: in our two tests on cubic metals, they gave up to 7% more in NiAl, and about twice as much in ReO₃.", "The mean free path isn't scaled to the converged plasma energy, and its convergence with the mesh for the Fermi surface wasn't checked. With an eighth of the points on the mesh for the Fermi surface, the resistivity comes out within 1%, and the wire's differs by 1%. The full mesh's density of states is within 3% of the converged one. The phonons' own mesh wasn't refined."]}, "run_times": {"this_property": ["r²SCAN single point, 2 runs (11 atoms): 11 s (75 k-points) and 47 s (8×8×8 k-mesh) on 4 vCPUs (Intel Xeon).", "r²SCAN relaxation (11 atoms, 192 k-points, 2 steps): 9 s on 16 vCPUs (Intel Xeon).", "r²SCAN DFPT electron–phonon coupling with its ground state, Boltzmann resistivity and Eliashberg equations (11 atoms, 6×6×6 k-mesh, 2×2×2 q-mesh, 14×14×14 fine k- and q-mesh): 17 min on 60 vCPUs (Intel Xeon).", "Together these used 17 vCPU-hours."]}}